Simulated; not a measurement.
{"property": "core-level binding energies and their shifts (XPS)", "surface": "Si(100)-(2×1), with one H on each dimer atom", "species": "What this step leaves on the surface.", "step": "Ligand's swap with surface hydrogen, on Si(100)-(2×1), with one H on each dimer atom: CoCp₂ swaps Cp for the hydrogen of Si–H", "equation": "Si–H* + CoCp₂ → Si–C₅H₅* + CoH(C₅H₅)", "notation": "A star marks what is bound to the surface. Cp is cyclopentadienyl.", "molecules": ["CoCp₂, bis(cyclopentadienyl)cobalt"], "structure_from": "r²SCAN+rVV10 in our DFT code relaxed it, after a search with a learned potential. In that functional the step's energy is +1.79 eV, where a negative one is downhill. That doesn't show that the step occurs, and the product may have lower forms.", "series": ["Core levels after a step on Si(100)-(2×1), with one H on each dimer atom: M(C₅H₅)₂ swaps Cp for the hydrogen of Si–H, changing the central atom M"], "slab": "The slab was cut from the bulk crystal, with 7 atomic layers and an H-capped back. The lowest 2 layers and their H are held. Here its cell has 56 Si, 28 H and 5 C in all, on 1.18 nm², which makes 0.85 of the added species per nm². This is the flat monohydride, whereas a wafer that was last cleaned in HF is rougher and richer in H.", "definition": "A binding energy is the energy that takes one electron out of that atom's core shell, with the other electrons relaxed and the nuclei held, as in the main line of an X-ray photoelectron spectrum (XPS). It counts from the clean face's vacuum level, with the substrate's own lines held where they are on the clean face, as spectra are aligned in practice. A measured spectrum counts from the sample's Fermi level, and so lies several eV lower, so it's the distances between the lines here, the substrate's included, that compare with one. A shift is this line less the other, so that a positive one is a higher binding energy. Its initial-state part is the change in the depth of the shell's Kohn–Sham level without a hole, and its final-state part is the rest, which is negative where the hole is better screened. Satellites, multiplets and vibrations are left out.", "method": "Plane-wave PAW DFT in VASP 6.6.1, in r²SCAN, HSE06 and PBEsol, all on that one structure, with a cutoff of 450 eV, real-space projectors, Gaussian smearing of 0.05 eV, a shifted 2×2 mesh, and the Coulomb kernel cut off across the vacuum. The PAW files are Si_GW, H and C. Each energy is the difference of two self-consistent total energies, with and without the hole (ΔSCF). The hole is spherical and has no spin, and the rest of the core is frozen. The runs have no spin. The electron leaves the slab. Our own classical correction turns the thin slab, with a hole in every cell, into a thick solid with one hole. It treats the hole as a charge in a layered dielectric (after Komsa and Pasquarello, Phys. Rev. Lett. 110, 095505, 2013), whose permittivity is the slab's own answer to a field in r²SCAN. With a hole the bands' fillings are held, with few or no empty bands, so VASP's warnings of too few bands and of their order are expected. The energy is minimised until a step gains under 3 meV, or for at most 16 steps (twice, if those still gain over 30), in PBEsol from the ground state's orbitals, and then in each other functional from the last one's. That aims at the state which grows out of the ground state, though where the hole pulls an empty level down, electrons can drift into it. HSE06 took one point of that mesh, plus r²SCAN's change from there to the whole mesh. Charges are Bader's, from critic2, and count the hole's own. They're only a rough guide to a shift, since a hole makes its atom's basin swell, and the border between two atoms of one element moves easily. So a species' gain of Bader electrons overstates what the hole draws from the slab, most of all where its atom is bonded to the surface. A bond here is a distance within about 0.4 Å of the sum of two covalent radii.", "scale": "The calculation gives only differences, so each functional is made to match one measured line of each element, which no shift depends on: C 1s at 290.84 eV in CH4 gas (as given by Wang and Chong, 2025); Si 2p3/2 at 107.1 eV in SiH4 gas (our estimate from the 107.3 eV that Ozaki et al., 2016 give for Si 2p, which we take for the doublet's centre).", "known_errors": "Our lab check was on bare and ended faces of Si, Ge, diamond and SiC, small organic molecules on Si and Ge, and bare III–V faces. r²SCAN missed 31 measured shifts between two lines of one element in one sample by 0.12 eV on average, or 25% of their mean size (HSE06 by 0.12 eV and PBEsol by 0.14 eV), and by 0.6 at most, and had the right sign in 24 of the 25 of 0.2 eV or more. It missed 6 distances between lines of unlike elements by 0.17 eV on average, or 0.06% (HSE06 by 0.16 eV and PBEsol by 0.24 eV), and by 0.3 at most. In a change of those from one species or surface to another it missed by 0.23 eV, or 25% of the changes' mean size. That met our own marks. On the molecules by which we chose the PAW files, r²SCAN's shifts differed on average from those of all-electron PySCF, whose whole core relaxes, by 0.05 eV for C (1%; 10 molecules; 0.03 eV in the final-state part alone) and 0.18 eV for Si (7%; 6 molecules; 0.11 eV in the final-state part alone). In tests on a few insulators and semiconductors, a line moved by 0.03 eV on average and 0.16 at most with the holes twice as far apart, at the same coverage (21 holes, in PBEsol); by 0.03 eV on average and 0.10 at most with a thicker slab (9 holes, in PBEsol); by 0.01 eV on average and 0.08 at most with a finer k-mesh (15 holes, in PBEsol); by 0.03 eV on average and 0.13 at most with a cutoff of 600 eV and exact projectors (9 holes, in r²SCAN). No shift of a surface species from a free molecule was checked against measurements, and such a one also has the error of the face's vacuum level. The lines are for this coverage, and include the field of the species in the other cells. In three PBEsol tests outside metals, a quarter of the coverage moved a line by 0.14 to 0.37 eV, or 14 to 27% of the species' change to the vacuum level. A line also depends on its structure: bonds 0.02 Å shorter moved one molecule's Hf 4f by 0.22 eV.", "substrate": {"about": "Its own lines are of a hole on one atom near the clean slab's middle, which is only 4 Å under its outermost atoms, moved by their initial-state shifts to the mean of that element's atoms there.", "binding_energy_eV": {"Si 2p3/2": {"r²SCAN": 103.85, "HSE06": 103.91, "PBEsol": 103.99}}, "standard_deviation_of_those_atoms'_levels_in_r²SCAN_eV": {"Si": 0.17}, "electronic_permittivity_in_the_slab's_middle_in_r²SCAN": 11.2, "change_of_the_vacuum_level_from_the_clean_face's_in_r²SCAN_eV": -0.08}, "lines": [{"line": "C 1s", "atom": "C1", "which_is": "C in C5H5, bonded to H and 2 C, and to Si of the surface", "atoms_like_it_with_itself": 1, "bond_lengths_ang": {"H": [1.09], "C": [1.48, 1.48], "surface Si": [1.93]}, "height_over_the_clean_face's_outermost_heavy_atom_ang": 1.8, "binding_energy_eV": {"r²SCAN": 289.06, "HSE06": 289.08, "PBEsol": 289.13}, "shifts": [{"from": "free CH4's C bonded to 4 H", "eV": {"r²SCAN": -1.78, "HSE06": -1.76, "PBEsol": -1.71}, "initial-state_part_in_r²SCAN_eV": 1.28, "final-state_part_in_r²SCAN_eV": -3.06}], "in_r²SCAN": {"bader_charge_without_and_with_the_hole_e": [-0.68, -1.43], "species'_gain_of_bader_electrons_with_the_hole": 0.29, "correction_for_the_hole's_images_already_included_eV": 2.71}}, {"line": "C 1s", "atom": "C2", "which_is": "C in C5H5, bonded to H and 2 C", "atoms_like_it_with_itself": 4, "bond_lengths_ang": {"H": [1.08], "C": [1.36, 1.44]}, "height_over_the_clean_face's_outermost_heavy_atom_ang": 2.4, "binding_energy_eV": {"r²SCAN": 288.75, "HSE06": 288.79, "PBEsol": 288.78}, "shifts": [{"from": "free CH4's C bonded to 4 H", "eV": {"r²SCAN": -2.09, "HSE06": -2.05, "PBEsol": -2.06}, "initial-state_part_in_r²SCAN_eV": 0.88, "final-state_part_in_r²SCAN_eV": -2.97}], "in_r²SCAN": {"bader_charge_without_and_with_the_hole_e": [-0.13, -1.23], "species'_gain_of_bader_electrons_with_the_hole": 0.22, "range_of_the_like_atoms'_initial-state_shifts_from_this_one_eV": [-0.02, 0.13], "correction_for_the_hole's_images_already_included_eV": 2.78}}, {"line": "Si 2p3/2", "atom": "Si3", "which_is": "surface Si bonded to 3 Si, and to C of the species", "atoms_like_it_with_itself": 1, "bond_lengths_ang": {"Si": [2.36, 2.36, 2.4], "species C": [1.93]}, "height_over_the_clean_face's_outermost_heavy_atom_ang": 0.0, "binding_energy_eV": {"r²SCAN": 104.25, "HSE06": 104.31, "PBEsol": 104.37}, "shifts": [{"from": "the substrate's own line", "eV": {"r²SCAN": 0.4, "HSE06": 0.4, "PBEsol": 0.37}, "initial-state_part_in_r²SCAN_eV": 0.25, "final-state_part_in_r²SCAN_eV": 0.15}], "in_r²SCAN": {"bader_charge_without_and_with_the_hole_e": [0.69, -0.74], "correction_for_the_hole's_images_already_included_eV": 2.42}}], "agreement_of_the_functionals": {"shifts_whose_sign_they_agree_on": 3, "shifts_whose_sign_they_disagree_on": 0, "their_mean_span": "0.05 eV, or 3% of the shifts' mean size"}, "clean_face's_top_atoms'_binding_energies_in_r²SCAN_eV": ["Si bonded to H and 3 Si, 0.0 Å deep: 104.12", "Si bonded to 4 Si, 1.2 Å deep: 103.87"], "structure": {"about": "In Å, with z along the outward normal. The atoms with lines are numbered, and the rest of the species and the slab's nearest atoms follow.", "cell_ang": [[10.872, 0.0, 0.0], [0.0, 10.872, 0.0], [0.0, 0.0, 23.0]], "atoms": ["C1 0.00 0.00 0.00", "C2 -0.39 2.21 0.55", "Si3 0.54 -0.29 -1.83", "C 1.15 0.53 0.76", "C 0.91 1.84 1.05", "C -0.96 1.12 -0.04", "H -0.39 -0.97 0.32", "H 2.04 -0.04 1.00", "H 1.59 2.51 1.56", "H -0.83 3.19 0.63", "H -1.94 1.06 -0.50", "H -2.94 3.18 -0.44", "Si -1.25 -1.18 -3.08", "Si 1.44 1.55 -3.01", "Si 2.24 -1.98 -1.87", "H 2.97 2.95 -0.46", "H 2.61 -2.37 -0.47", "H -2.57 -2.58 -0.47", "H -0.11 -5.03 -0.45", "Si -3.25 3.51 -1.86", "Si -4.14 1.70 -3.07", "Si -2.19 -2.96 -1.86", "Si 2.72 0.27 -4.53", "Si 0.02 -2.47 -4.57"]}, "run_times": ["the ground state of a slab in VASP, in PBEsol and then r²SCAN, with its answer to a field (89 atoms): 457 s on 16 vCPUs (Intel Xeon).", "the ground state of a slab in VASP, in PBEsol and then r²SCAN and then HSE06 (89 atoms): 456 s on 16 vCPUs (AMD EPYC).", "a core hole of a slab in VASP, in PBEsol and then r²SCAN, 3 runs (89 atoms): 246 to 399 s each on 16 vCPUs (AMD EPYC).", "a core hole of a slab in VASP, in PBEsol and then r²SCAN and then HSE06, 3 runs (89 atoms): 314 to 513 s each on 16 vCPUs (AMD EPYC, Intel Xeon)."]}